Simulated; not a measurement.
{"formula": "CsMgCl3·6H2O", "space_group": "C2/c", "property": "refractive index and optical absorption", "method": {"name": "r²SCAN by independent particles, moved to HSE06's gap, without excitons, local fields, phonons or spin–orbit coupling", "program": "dft", "known_error": "In our tests on 54 crystals with direct gaps over 1.2 eV, it missed the refractive index measured below the gap by 3% on average, while Abbe numbers were about a quarter too high, and absorption near the edge was often only half the measured."}, "notes": ["The onsets share the error of HSE06's gap. In our tests on 19 crystals other than halides to which it gave over 6 eV, HSE06 missed the measured gap, mostly an edge of absorption, by 0.65 eV on average, and was usually too narrow.", "The remaining notes are on the crystal's structure and ground state.", "The gap in r²SCAN is typically 20 to 30% too narrow, by our tests."], "structure": {"cell": {"a": 9.462, "b": 9.666, "c": 13.523, "beta": 90.35}, "sites": [["Cs", "4e", 0, 0.4818, 0.25], ["Mg", "4a", 0, 0, 0], ["O", "8f", 0.0842, 0.1887, 0.9623], ["O", "8f", 0.0971, 0.0107, 0.137], ["O", "8f", 0.1805, 0.093, 0.4441], ["H", "8f", 0.0519, 0.2814, 0.9793], ["H", "8f", 0.1244, 0.0708, 0.6748], ["H", "8f", 0.1404, 0.1997, 0.9027], ["H", "8f", 0.146, 0.0891, 0.1669], ["H", "8f", 0.1962, 0.1426, 0.3825], ["H", "8f", 0.2262, 0.4295, 0.5298], ["Cl", "4b", 0, 0.5, 0], ["Cl", "8f", 0.2331, 0.2487, 0.7547]], "relaxed_in": "r²SCAN", "starting_structure": "a measured one from the Crystallography Open Database"}, "values": {"refractive_index_at_long_wavelengths": 1.51, "electronic_permittivity": 2.27, "refractive_index_at_589_nm": 1.52, "refractive_index_at_589_nm_by_polarisation": {"perpendicular to the bc plane": 1.51, "along c": 1.52, "along b": 1.53}, "birefringence_at_long_wavelengths": 0.023, "birefringence_at_589_nm": 0.024, "abbe_number": 56, "onset_of_direct_absorption_at_1_per_μm_eV": 6.7, "onset_above_band_gap_eV": 0.29, "onset_of_direct_absorption_at_10_per_μm_eV": 7.45, "direct_absorption_at_589_nm_per_μm": 0, "efficiency_of_an_ideal_solar_cell_0.5_μm_thick_by_direct_absorption_percent": 0.0}, "ground_state": {"method": "r²SCAN", "program": "dft", "energy_above_hull_meV_per_atom": 0, "magnetic_order": "none"}, "notes_on_the_results": {"notes": ["Every transition is moved up by 0.84 eV, which makes the least direct gap 6.40 eV, as in HSE06. That is also its band gap.", "The transition across r²SCAN's least direct gap, at Γ, is weak: its Kane energy 2|p|²/m is 0.32 eV, as a mean over polarisations. That is summed over the 2 transitions within about 0.03 eV of the lowest. The first transition at that point whose mean Kane energy is 1 eV or more lies 0.45 eV higher.", "Some polarisation reaches 1 per μm at 6.64 eV, and at 6.77 eV all of them do, a spread of 0.13 eV. The first polarisation lies at 4° from a and the last nearly perpendicular to the ab plane, 90° apart.", "Up to 13 eV, the mean ε₂, smoothed, has peaks of 3.0 at 9.3 eV, 3.4 at 10.9 eV and 3.1 at 11.9 eV.", "The remaining notes are on the crystal's structure and ground state.", "The crystal's relaxation began in space group P1 with 46 atoms in the primitive cell, and ended within 0.03 Å of the higher symmetry of space group C2/c."]}, "run_times": {"this_property": ["HSE06 single point with band energies (46 atoms, 8 k-points, bands at 5 k-points): 70 s on 16 vCPUs (AMD EPYC).", "r²SCAN single point with independent-particle optics, 2 runs (46 atoms, 24 k-points): 30 s (1 k-point for the optics, 92 empty bands) and 12 min (143 empty bands) on 16 vCPUs (AMD EPYC).", "Together these used 3.8 vCPU-hours."]}}